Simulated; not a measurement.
{"material": "ZrO2 with Al on 6.25% of the cation sites and compensating vacancies on 1.56% of the O sites, as a (001) film at +2% biaxial strain", "series": ["Fluorite oxides with 2 Al on cation sites and 1 anion vacancy, in a cell of 32 formula units, as a (001) film at +2% strain: the host changes", "ZrO2 with 2 Al on cation sites and 1 anion vacancy, in a cell of 32 formula units, as a (001) film: the strain changes", "ZrO2 with 2 X on cation sites and 1 anion vacancy, in a cell of 32 formula units, as a (001) film at +2% strain: the element X changes", "ZrO2 with 2n Al on cation sites and n anion vacancies, in a cell of 32 formula units, as a (001) film at +2% strain: the number n changes"], "method": "Plane-wave PAW DFT in our DFT code, with static nuclei, in a neutral periodic cell of 32 formula units, Zr30Al2O63. Structures were searched with the learned potential PET-MAD, which also proposed the steps, and relaxed on r²SCAN+rVV10's forces at the k-point (¼, ¼, ¼). Values in r²SCAN, PBEsol and LDA are each relaxed again in that functional, on its own lattice, and HSE06's are single points on the r²SCAN+rVV10 structures. Energies, gaps and charges are taken on four k-points that include Γ, after a search for lower electronic states, which also tries spin in the main method, and in the others if the gap is narrow. A gap is between the last filled and the first empty level there, a defect's included. The smooth cutoff is centred at 570 eV, or 510 eV in HSE06. The film is a bulk cell with no surfaces, whose plane is held at this strain from the same composition's stress-free polar phase (positive is tensile). It can stretch and shear out of that plane. The polar phase's long axis is a, its polar and spacer layers alternate along b, and its polar axis is c. Space groups are those of the pure oxides. Each phase was tested for a plateau by relaxing its atoms further, towards 0.001 eV/Å, and then its cell if they moved, and any fall of over 0.5 meV per formula unit was kept. The cations are in one fixed quasi-random arrangement. Coordinations are Hoppe's effective ones, with their weighted bond lengths. PET-MAD tried each compensating vacancy or guest anion on each site in turn, separately in each stress-free phase. The search for the tetragonal phase leans against forms in which Hf and Zr lose their eighth bond, and of two searches for a sevenfold phase, one that keeps it whole is preferred to one that half collapses. Each rival phase is clamped to the same plane, in the lowest of the orientations that fit it best. The polar phase has the film's named orientation, and is listed again in its own lowest one, which is the fair match for its rivals. Lattices are in the first one's axes. The orientations that are tried follow the pure phase's shape and symmetry, so with dopants or vacancies an untried one can lie lower. The other methods keep the main one's orientations, which needn't be their lowest, as the functionals differ in how far they favour a denser one. A phase that wasn't found may last in an orientation that fits less well. Two cells' levels are lined up by the mean electrostatic potential at their O atoms. There is no vibrational, surface or interface energy.", "known_errors": ["The checks against measurements give mean differences, for r²SCAN+rVV10 unless another method is named. Our marks were set beforehand. A value's is in brackets, and changes between compositions or stresses have to be within 50% of their size, with 80% going the right way.", "The polar phase's lattice constants, against measured ones of HfO2 with Ce, Y or Zr and of ZrO2: 0.6% off on 16 values (mark 1%). This met our marks.", "The HSE06 gap, against a film of Hf0.5Zr0.5O2: 6% too high on 1 value (mark 10%). This met our marks.", "The tetragonal phase's energy over the monoclinic's at 0 K, against the heats of that change in hot HfO2 and ZrO2: 28% too high on 2 values (mark 30%); the change is 98% off. This missed our marks.", "Whether the dopants with which one lab found a high remanent polarisation (Y, La, Sr, Ba, Nd, Sm and Er) favour polar over monoclinic HfO2, at 6.25%, more than those with a low one (Al, Ga, In, Mg, Co and Ni): 42 of 42 pairs go the right way. This met our marks. The order within either group wasn't tested.", "Which way HfO2's phases move with more Y, Sr, Ba, Mg or Ce, against experiment: 5 of 6 go the right way. This met our marks. The wrong one is Mg's.", "Other dopants weren't checked, nor the effects of vacancies or strain.", "VASP's r²SCAN+rVV10 differs by 6% on 23 energies (of 36 meV per formula unit on average).", "In undoped crystals, on 33 energies (of 47 meV per formula unit on average), the differences from the RPA are 6% for r²SCAN+rVV10, 33% for r²SCAN, 13% for PBEsol, 35% for LDA and 50% for HSE06.", "A doped cell's stress-free phases are searched twice, the second time harder. So a lower form may remain.", "Another quasi-random arrangement of the dopants changed 84 energies between phases by 24% on average, and 28 meV per formula unit at most."], "doubts": ["Some of these results are doubtful; see the notes after them."], "energy_over_the_polar_phase_meV_per_formula_unit": {"monoclinic (P2₁/c)": {"r²SCAN+rVV10": -56.8, "PBEsol": -73.5, "LDA": -61.6, "HSE06": -88.8, "methods_agree_on_the_sign": "yes among these, but the polar phase isn't kept in r²SCAN"}, "antipolar orthorhombic (Pbca)": {"r²SCAN+rVV10": 7.6, "PBEsol": 5.5, "LDA": -0.6, "HSE06": 19.7, "methods_agree_on_the_sign": "too close to tell among these, but the polar phase isn't kept in r²SCAN"}, "best-oriented polar": {"r²SCAN+rVV10": -10.8, "PBEsol": -10.1, "LDA": -10.0, "HSE06": -11.8, "methods_agree_on_the_sign": "yes among these, but the polar phase isn't kept in r²SCAN"}}, "lowest_of_these": {"r²SCAN+rVV10": "monoclinic", "PBEsol": "monoclinic", "LDA": "monoclinic", "HSE06": "monoclinic"}, "changes": {"from": "ZrO2 with Al on 6.25% of the cation sites and compensating vacancies on 1.56% of the O sites, as a (001) film at 0% biaxial strain", "the monoclinic (P2₁/c) phase's energy over that of the polar phase in the film's named orientation, in meV per formula unit": {"r²SCAN+rVV10": -38.6, "PBEsol": -37.0, "LDA": -37.8, "HSE06": -45.3, "methods_agree_on_the_sign": "yes among these, but the polar phase isn't kept in r²SCAN"}, "the antipolar orthorhombic (Pbca) phase's energy over that of the polar phase in the film's named orientation, in meV per formula unit": {"r²SCAN+rVV10": -1.5, "PBEsol": -2.9, "LDA": -6.7, "HSE06": 2.5, "methods_agree_on_the_sign": "no among these, but the polar phase isn't kept in r²SCAN"}, "the best-oriented polar phase's energy over that of the polar phase in the film's named orientation, in meV per formula unit": {"r²SCAN+rVV10": -10.8, "PBEsol": -10.1, "LDA": -10.0, "HSE06": -11.8, "methods_agree_on_the_sign": "yes among these, but the polar phase isn't kept in r²SCAN"}, "the polar phase's gap, in eV": {"r²SCAN+rVV10": -0.11, "PBEsol": -0.07, "LDA": -0.1, "HSE06": -0.1, "methods_agree_on_the_sign": "yes among these, but the polar phase isn't kept in r²SCAN"}, "the polar phase's last filled and first empty levels, in eV": {"HSE06": [-0.05, -0.16]}}, "phases": {"polar orthorhombic (Pca2₁)": {"search": "PET-MAD relaxed 17 starts, of which 17 kept this phase, and r²SCAN+rVV10 refined 1.", "r²SCAN+rVV10": {"a_b_c_A": [5.362, 5.145, 5.012], "angles_deg": [90.4, 90.1, 90.0], "volume_per_cation_site_A3": 34.56, "by_element": {"Al": {"coordination": 4.8, "bond_A": 1.891, "bader_charge_e": 2.59}, "Zr": {"coordination": 6.3, "bond_A": 2.143, "bader_charge_e": 2.69}, "O": {"coordination": 3.1, "bond_A": 2.123, "bader_charge_e": -1.36}}, "mean_anion_shifts_from_fluorite_A": {"tetragonal_along_a": 0.386, "polar_along_c": 0.203, "antipolar_along_c": 0.227}, "mean_stress_in_the_plane_GPa": 7.2, "rms_shift_from_the_pure_phase_A": 0.2}, "PBEsol": {"a_b_c_A": [5.345, 5.134, 5.0], "angles_deg": [90.5, 90.1, 90.0]}, "LDA": {"a_b_c_A": [5.293, 5.1, 4.957], "angles_deg": [90.5, 90.2, 90.0]}, "gap_eV": {"r²SCAN+rVV10": 3.93, "PBEsol": 3.51, "LDA": 3.5, "HSE06": 5.05}, "lowest_sites_found": [{"what": "anion vacancy", "bonded_sites": ["Al", "Zr", "Zr"], "nearest_dopant_A": 2.2}]}, "monoclinic (P2₁/c)": {"search": "PET-MAD relaxed 18 starts, of which 18 kept this phase, and r²SCAN+rVV10 refined 2.", "r²SCAN+rVV10": {"a_b_c_A": [5.362, 5.145, 5.138], "angles_deg": [90.2, 99.4, 90.0], "volume_per_cation_site_A3": 34.95, "by_element": {"Al": {"coordination": 5.1, "bond_A": 1.916, "bader_charge_e": 2.59}, "Zr": {"coordination": 6.5, "bond_A": 2.132, "bader_charge_e": 2.68}, "O": {"coordination": 3.3, "bond_A": 2.118, "bader_charge_e": -1.36}}, "mean_stress_in_the_plane_GPa": 0.6}, "r²SCAN": {"a_b_c_A": [5.382, 5.155, 5.151], "angles_deg": [90.2, 99.5, 90.0]}, "PBEsol": {"a_b_c_A": [5.345, 5.134, 5.132], "angles_deg": [90.2, 99.7, 90.0]}, "LDA": {"a_b_c_A": [5.293, 5.1, 5.093], "angles_deg": [90.2, 99.7, 90.0]}, "gap_eV": {"r²SCAN+rVV10": 4.19, "r²SCAN": 4.22, "PBEsol": 3.64, "LDA": 3.6, "HSE06": 5.28}, "last_filled_and_first_empty_levels'_shifts_from_the_polar_phase_eV": {"HSE06": [0.06, 0.29]}, "lowest_sites_found": [{"what": "anion vacancy", "bonded_sites": ["Al", "Zr", "Zr"], "nearest_dopant_A": 2.1}]}, "antipolar orthorhombic (Pbca)": {"search": "PET-MAD relaxed 18 starts, of which 18 kept this phase, and r²SCAN+rVV10 refined 1.", "r²SCAN+rVV10": {"a_b_c_A": [5.362, 5.145, 4.936], "angles_deg": [89.5, 89.5, 90.0], "volume_per_cation_site_A3": 34.04, "by_element": {"Al": {"coordination": 4.8, "bond_A": 1.916, "bader_charge_e": 2.58}, "Zr": {"coordination": 6.7, "bond_A": 2.157, "bader_charge_e": 2.68}, "O": {"coordination": 3.3, "bond_A": 2.136, "bader_charge_e": -1.36}}, "mean_stress_in_the_plane_GPa": 7.3}, "r²SCAN": {"a_b_c_A": [5.382, 5.155, 4.948], "angles_deg": [89.5, 89.5, 90.0]}, "PBEsol": {"a_b_c_A": [5.345, 5.134, 4.926], "angles_deg": [89.6, 89.5, 90.0]}, "LDA": {"a_b_c_A": [5.293, 5.1, 4.891], "angles_deg": [89.5, 89.5, 90.0]}, "gap_eV": {"r²SCAN+rVV10": 4.07, "r²SCAN": 4.09, "PBEsol": 3.56, "LDA": 3.56, "HSE06": 5.19}, "last_filled_and_first_empty_levels'_shifts_from_the_polar_phase_eV": {"HSE06": [0.02, 0.16]}, "lowest_sites_found": [{"what": "anion vacancy", "bonded_sites": ["Al", "Zr", "Zr"], "nearest_dopant_A": 2.2}]}, "tetragonal (P4₂/nmc)": {"search": "PET-MAD relaxed 1 start, of which 0 kept this phase, and r²SCAN+rVV10 refined 1.", "not_found": "In r²SCAN+rVV10 it distorted past our own limits for counting it as that phase. It ended 0.50 Å rms from the pure tetragonal phase, with 4 atoms over 0.7 Å from its sites, and 18% of the way to the antipolar phase. That end lies at -19.5 meV per formula unit from the polar phase."}, "best-oriented polar": {"search": "PET-MAD relaxed 18 starts, of which 18 kept this phase, and r²SCAN+rVV10 refined 2.", "r²SCAN+rVV10": {"a_b_c_A": [5.362, 5.145, 4.985], "angles_deg": [90.6, 89.9, 90.0], "volume_per_cation_site_A3": 34.37, "by_element": {"Al": {"coordination": 5.0, "bond_A": 1.901, "bader_charge_e": 2.59}, "Zr": {"coordination": 6.4, "bond_A": 2.141, "bader_charge_e": 2.69}, "O": {"coordination": 3.2, "bond_A": 2.122, "bader_charge_e": -1.36}}, "mean_stress_in_the_plane_GPa": 5.5}, "r²SCAN": {"a_b_c_A": [5.382, 5.155, 4.999], "angles_deg": [90.5, 89.9, 90.0]}, "PBEsol": {"a_b_c_A": [5.345, 5.134, 4.972], "angles_deg": [90.7, 90.0, 90.0]}, "LDA": {"a_b_c_A": [5.293, 5.1, 4.933], "angles_deg": [90.7, 89.9, 90.0]}, "gap_eV": {"r²SCAN+rVV10": 3.97, "r²SCAN": 4.01, "PBEsol": 3.54, "LDA": 3.53, "HSE06": 5.09}, "last_filled_and_first_empty_levels'_shifts_from_the_polar_phase_eV": {"HSE06": [-0.01, 0.03]}}, "non-polar orthorhombic (Pbcn)": {"not_found": "It wasn't found without stress, so it wasn't tried as a film."}}, "r²SCAN+rVV10_structure_of_the_polar_phase": {"cell_A": [[10.723, 0.0, 0.0], [0.0, 10.289, 0.0], [-0.017, -0.072, 10.024]], "fractional_positions": {"Al": "0.9991 0.9962 0.0055; 0.2200 0.4950 0.2691", "Zr": "0.0123 0.0048 0.5003; 0.9898 0.2367 0.2414; 0.9850 0.2331 0.7593; 0.0251 0.5066 0.0065; 0.0100 0.5007 0.5019; 0.9984 0.7518 0.2510; 0.9831 0.7457 0.7494; 0.2354 0.0094 0.2426; 0.2396 0.0129 0.7447; 0.2693 0.2633 0.0215; 0.2630 0.2437 0.4976; 0.2330 0.5073 0.7447; 0.2742 0.7257 0.0151; 0.2580 0.7334 0.4869; 0.5056 0.0082 0.9984; 0.5120 0.0079 0.4962; 0.4912 0.2517 0.2530; 0.4811 0.2478 0.7512; 0.5254 0.5117 0.9947; 0.5123 0.5062 0.4960; 0.4929 0.7487 0.2536; 0.4764 0.7447 0.7431; 0.7371 0.0072 0.2431; 0.7289 0.0057 0.7491; 0.7625 0.2467 0.9989; 0.7667 0.2411 0.4983; 0.7433 0.5046 0.2502; 0.7371 0.5107 0.7437; 0.7706 0.7485 0.9974; 0.7616 0.7422 0.4956", "O": "0.1457 0.1474 0.1283; 0.1100 0.1338 0.3769; 0.1406 0.1429 0.6301; 0.0877 0.0813 0.8768; 0.0784 0.4000 0.1763; 0.1814 0.4035 0.4239; 0.0671 0.4021 0.6770; 0.1822 0.4047 0.9174; 0.1685 0.6156 0.1361; 0.1050 0.6293 0.3740; 0.1352 0.6382 0.6248; 0.1161 0.6563 0.8847; 0.0855 0.8937 0.1254; 0.1651 0.8870 0.3926; 0.0744 0.9004 0.6664; 0.3951 0.1226 0.1278; 0.3583 0.1046 0.3763; 0.3867 0.1078 0.6284; 0.3425 0.1227 0.8800; 0.3237 0.3658 0.1874; 0.4344 0.3361 0.4328; 0.3186 0.3466 0.6724; 0.4349 0.3488 0.9284; 0.4184 0.6345 0.1086; 0.3502 0.6006 0.3580; 0.3847 0.6108 0.6158; 0.3635 0.6072 0.8696; 0.3300 0.8560 0.1645; 0.4236 0.8412 0.4225; 0.3121 0.8455 0.6619; 0.3981 0.8631 0.9046; 0.6435 0.1408 0.1222; 0.6111 0.1380 0.3723; 0.6375 0.1400 0.6225; 0.5945 0.1362 0.8734; 0.5774 0.4058 0.1698; 0.6797 0.4024 0.4217; 0.5677 0.4092 0.6750; 0.6869 0.4092 0.9183; 0.6605 0.6353 0.1213; 0.6097 0.6355 0.3707; 0.6356 0.6405 0.6191; 0.6108 0.6484 0.8699; 0.5730 0.9046 0.1649; 0.6727 0.8999 0.4140; 0.5648 0.9041 0.6684; 0.6716 0.9049 0.9214; 0.8981 0.0995 0.1095; 0.8606 0.1079 0.3678; 0.8906 0.1084 0.6204; 0.8383 0.1282 0.8606; 0.8267 0.3417 0.1725; 0.9309 0.3409 0.4188; 0.8223 0.3461 0.6707; 0.9399 0.3413 0.9305; 0.9106 0.6178 0.1261; 0.8597 0.6105 0.3748; 0.8860 0.6109 0.6240; 0.8636 0.6134 0.8745; 0.8279 0.8465 0.1723; 0.9261 0.8470 0.4186; 0.8179 0.8459 0.6683; 0.9282 0.8612 0.9153"}}, "notes_on_the_results": {"doubts": ["The cell that is listed as the polar phase is strongly distorted, and lies 26% of the way to the tetragonal phase. The other energies count from it.", "In r²SCAN, the polar phase distorted past our own limits for counting it as that phase, or changed its variant. It ended 0.28 Å rms from the pure polar phase, with 4 atoms over 0.7 Å from its sites, and 34% of the way to the monoclinic phase."]}, "run_times": ["one phase's search with PET-MAD, and its r²SCAN+rVV10 relaxations in our DFT code, 10 runs (95 atoms): 533 to 2,902 s each on 4 vCPUs (AMD EPYC).", "tighter r²SCAN+rVV10 relaxations of the phases in our DFT code, 5 runs (95 atoms): 48 to 83 s each on 8 vCPUs (AMD EPYC, Intel Xeon).", "one phase's r²SCAN+rVV10 relaxations in our DFT code as a clamped film, with starts and steps from PET-MAD, 5 runs (95 atoms): 157 to 252 s each on 8 vCPUs (AMD EPYC, Intel Xeon).", "r²SCAN+rVV10 single points in our DFT code, with a search for lower electronic states and Bader charges (95 atoms): 1,213 s on 8 vCPUs (Intel Xeon).", "the phases, bands and saddle relaxed again in r²SCAN, in our DFT code, with steps from PET-MAD (95 atoms): 482 s on 8 vCPUs (Intel Xeon).", "tighter r²SCAN relaxations of the phases in our DFT code (95 atoms): 312 s on 8 vCPUs (Intel Xeon).", "r²SCAN single points in our DFT code, with a search for lower electronic states (95 atoms): 327 s on 8 vCPUs (Intel Xeon).", "the phases, bands and saddle relaxed again in PBEsol, in our DFT code, with steps from PET-MAD (95 atoms): 425 s on 8 vCPUs (Intel Xeon).", "tighter PBEsol relaxations of the phases in our DFT code (95 atoms): 135 s on 8 vCPUs (Intel Xeon).", "PBEsol single points in our DFT code, with a search for lower electronic states (95 atoms): 63 s on 8 vCPUs (AMD EPYC).", "the phases, bands and saddle relaxed again in LDA, in our DFT code, with steps from PET-MAD (95 atoms): 720 s on 8 vCPUs (Intel Xeon).", "tighter LDA relaxations of the phases in our DFT code (95 atoms): 121 s on 8 vCPUs (Intel Xeon).", "LDA single points in our DFT code, with a search for lower electronic states (95 atoms): 103 s on 8 vCPUs (Intel Xeon).", "HSE06 single points in our DFT code, with a search for lower electronic states (95 atoms): 1,462 s on 16 vCPUs (AMD EPYC)."]}